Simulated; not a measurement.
{"formula": "LiGaSe2", "space_group": "Pna2_1", "property": "Pockels effect", "method": {"name": "r²SCAN perturbation theory for χ⁽²⁾, the Raman tensors, the Born charges and the vibrations at Γ, in a clamped cell at 0 K and at low optical frequency", "program": "The DFT code, with our own scripts for combining those by Veithen, Gonze and Ghosez's formula", "known_error": "In our tests on ten bulk crystals with gaps over 1.5 eV in r²SCAN, a main entry was typically 16% from the measured one and 0.6 to 1.3 times it, but three or four times off against films of AlN and GaN, and other entries were rougher."}, "notes": ["r is in Voigt's notation, with x, y and z along a, b and c. Symmetry gives the entries that aren't listed, and all change sign in the inverted crystal.", "Each largest value is over all polarisations of the light and directions of the field. The field's sense, which isn't given, is the one that makes r positive, and its parts' signs follow that.", "A field E changes the refractive index n by −n³rE/2.", "The remaining notes are on the crystal's structure and ground state.", "The gap in r²SCAN is typically 20 to 30% too narrow, by our tests."], "structure": {"cell": {"a": 6.878, "b": 8.278, "c": 6.591}, "sites": [["Li", "4a", 0.0875, 0.1218, 0], ["Ga", "4a", 0.0729, 0.626, 0.0032], ["Se", "4a", 0.0662, 0.6184, 0.3704], ["Se", "4a", 0.0937, 0.1346, 0.3871]], "relaxed_in": "r²SCAN", "starting_structure": "a measured one from the Crystallography Open Database"}, "values": {"largest_r_pm_per_V": 2.38, "largest_n3r_pm_per_V": 29.5, "largest_n3r_over_the_permittivity_along_the_field_pm_per_V": 3.6, "of_the_largest_r": {"light_polarised": "along c", "field": "along c", "electrons_part_pm_per_V": 2.75, "ions_part_pm_per_V": -0.37, "clamped_permittivity_along_the_field": 8.19, "vibrations_that_give_most": [{"frequency_cm-1": 111, "part_pm_per_V": 0.66, "kinetic_energy": "56% on Se and 41% on Ga"}, {"frequency_cm-1": 237, "part_pm_per_V": -0.48, "kinetic_energy": "63% on Ga and 36% on Se"}, {"frequency_cm-1": 314, "part_pm_per_V": -0.29, "kinetic_energy": "93% on Li"}]}, "r_pm_per_V": {"r33": -2.38, "r23": 1.09, "r51": 1.08, "r42": 1.06, "r13": 1.05}, "electrons_parts_pm_per_V": {"r33": -2.75, "r23": 1.18, "r51": 1.22, "r42": 1.12, "r13": 1.22}, "ions_parts_pm_per_V": {"r33": 0.37, "r23": -0.09, "r51": -0.15, "r42": -0.07, "r13": -0.17}, "refractive_indices_for_light_polarised": {"along a": 2.316, "along b": 2.259, "along c": 2.315}}, "ground_state": {"method": "r²SCAN", "program": "dft", "energy_above_hull_meV_per_atom": 0, "magnetic_order": "none"}, "notes_on_the_results": {"notes": ["The electrons' response keeps r²SCAN's own gap, which is about 2.7 eV on its k-mesh, though a mesh can miss the band edges. The cell is clamped, as above its acoustic resonances, so the part that a piezoelectric strain adds is left out.", "The product n³r is largest for about the same light and field as r.", "The ratio of n³r to the clamped permittivity along the field is largest for about the same light and field as r."]}, "run_times": {"this_property": ["r²SCAN DFPT Raman tensors and χ⁽²⁾ with their ground state (16 atoms, 48 k-points, 150-point k-mesh for the density and further k-points of its own for the field's response): 3.8 min on 16 vCPUs (AMD EPYC).", "r²SCAN DFPT Γ-point phonons, permittivity and Born charges with their ground state (16 atoms, 48 k-points, further k-points of its own for the field's response): 74 s on 16 vCPUs (AMD EPYC).", "Together these used 81 vCPU-minutes."]}}